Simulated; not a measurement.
{"property": "core-level binding energies and their shifts (XPS)", "surface": "hydroxylated anatase TiO₂(001), with 4.7 terminal OH per nm²", "species": "What this step leaves on the surface.", "step": "Co-reactant's ligand exchange, on hydroxylated anatase TiO₂(001), with 4.7 terminal OH per nm²: first TiCl₄ binds at O–H and loses Cl as HCl; then the grafted group loses Cl as HCl to another O–H; and in this step H₂O replaces the grafted group's Cl with OH, releasing HCl", "equation": "(O)₂TiCl₂* + H₂O → (O)₂TiCl(OH)* + HCl", "notation": "A star marks what is bound to the surface. The atoms before a grafted atom count the surface's hydrogens that its ligands have taken, and it may be bonded to more.", "molecules": ["TiCl₄, titanium tetrachloride", "H₂O, water", "HCl, hydrogen chloride"], "structure_from": "r²SCAN+rVV10 in our DFT code relaxed it, after a search with a learned potential. In that functional the step's energy is +0.19 eV, where a negative one is downhill. That doesn't show that the step occurs, and the product may have lower forms.", "series": ["Core levels after a step on several surfaces: first TiCl₄ binds at X–H and loses Cl as HCl; then the grafted group loses Cl as HCl to another X–H; and in this step H₂O replaces the grafted group's Cl with OH, releasing HCl, changing the surface", "Core levels after a step on hydroxylated anatase TiO₂(001), with 4.7 terminal OH per nm²: first TiL₄ binds at O–H and loses L as HL; then the grafted group loses L as HL to another O–H; and in this step H₂O replaces the grafted group's L with OH, releasing HL, changing the ligand L", "Core levels after a step on hydroxylated anatase TiO₂(001), with 4.7 terminal OH per nm²: H₂O replaces one Cl of grafted TiCl₄, changing the number of ligands lost to the surface before"], "slab": "The slab was cut from the bulk crystal, with 4 trilayers, of which the lowest 2 are held. Split water has opened every third row of its Ti–O–Ti bridges, at places that were sought with the learned potential PET-MAD and ranked in r²SCAN+rVV10. Its back has the same ending, which is held too. Here its cell has 79 O, 37 Ti, 11 H and Cl in all, on 1.28 nm², which makes 0.78 of the added species per nm². The spacing of the opened rows is this cell's, and the slab leaves out the real clean face's reconstruction. One OH in six gives no hydrogen bond.", "definition": "A binding energy is the energy that takes one electron out of that atom's core shell, with the other electrons relaxed and the nuclei held, as in the main line of an X-ray photoelectron spectrum (XPS). It counts from the clean face's vacuum level, with the substrate's own lines held where they are on the clean face, as spectra are aligned in practice. A measured spectrum counts from the sample's Fermi level, and so lies several eV lower, so it's the distances between the lines here, the substrate's included, that compare with one. A shift is this line less the other, so that a positive one is a higher binding energy. Its initial-state part is the change in the depth of the shell's Kohn–Sham level without a hole, and its final-state part is the rest, which is negative where the hole is better screened. Satellites, multiplets and vibrations are left out.", "method": "Plane-wave PAW DFT in VASP 6.6.1, in r²SCAN, HSE06 and PBEsol, all on that one structure, with a cutoff of 450 eV, real-space projectors, Gaussian smearing of 0.05 eV, a shifted 2×2 mesh, and the Coulomb kernel cut off across the vacuum. The PAW files are O, Ti_sv, H and Cl_GW. Each energy is the difference of two self-consistent total energies, with and without the hole (ΔSCF). The hole is spherical and has no spin, and the rest of the core is frozen. The runs have no spin. The electron leaves the slab. Our own classical correction turns the thin slab, with a hole in every cell, into a thick solid with one hole. It treats the hole as a charge in a layered dielectric (after Komsa and Pasquarello, Phys. Rev. Lett. 110, 095505, 2013), whose permittivity is the slab's own answer to a field in r²SCAN. With a hole the bands' fillings are held, with few or no empty bands, so VASP's warnings of too few bands and of their order are expected. The energy is minimised until a step gains under 3 meV, or for at most 16 steps (twice, if those still gain over 30), in PBEsol from the ground state's orbitals, and then in each other functional from the last one's. That aims at the state which grows out of the ground state, though where the hole pulls an empty level down, electrons can drift into it. HSE06 took one point of that mesh, plus r²SCAN's change from there to the whole mesh. Charges are Bader's, from critic2, and count the hole's own. They're only a rough guide to a shift, since a hole makes its atom's basin swell, and the border between two atoms of one element moves easily. So a species' gain of Bader electrons overstates what the hole draws from the slab, most of all where its atom is bonded to the surface. A bond here is a distance within about 0.4 Å of the sum of two covalent radii.", "scale": "The calculation gives only differences, so each functional is made to match one measured line of each element, which no shift depends on: Ti 2p3/2 at 453.8 eV from the Fermi level in titanium (as given by the X-Ray Data Booklet), with HSE06 made to match r²SCAN on TiCl4 gas instead; Cl 2p3/2 at 207.39 eV in HCl gas (as given by Beach, 1985); O 1s at 539.9 eV in H2O gas (as given by Ozaki et al., 2016). ", "known_errors": "Our lab check was on OH, water and small molecules on oxides, half of them on TiO₂. r²SCAN missed 14 measured shifts between two lines of one element in one sample by 0.30 eV on average, or 11% of their mean size (HSE06 by 0.31 eV and PBEsol by 0.29 eV), and by 1.1 at most, and had the right sign in 14 of the 14 of 0.2 eV or more. It missed 4 distances between lines of unlike elements by 0.34 eV on average, or 0.16% (HSE06 by 0.26 eV and PBEsol by 0.53 eV), and by 0.5 at most. That met our own marks. It had no case like this one, with such a species on this sort of substrate, so these values' errors may be larger. A transition metal's own line in a compound is less sure: r²SCAN missed 6 measured shifts of Ti, Cr, Fe and Co between gases by 0.45 eV on average, or 18% (HSE06 by 0.30 eV). The scale of Ti is set in a metallic crystal, and carries over to other materials less well. On such scales r²SCAN's binding energies of gases were off from measurements by -0.1 to +0.1 eV for Sn, -1.2 to -0.3 eV for Ti, -1.1 to -0.3 eV for Cr, +0.3 to +0.4 eV for Fe and +0.2 to +0.9 eV for Co (at most 0.3%), and no other element was tested. A distance between such a line and another element's has that error too, and shifts between like compounds should be surer. On the molecules by which we chose the PAW files, r²SCAN's shifts differed on average from those of all-electron PySCF, whose whole core relaxes, by 0.09 eV for Ti (3%; 3 molecules; 0.10 eV in the final-state part alone), 0.09 eV for Cl (3%; 7 molecules; 0.03 eV in the final-state part alone) and 0.03 eV for O (2%; 8 molecules; 0.05 eV in the final-state part alone). In tests on a few insulators and semiconductors, a line moved by 0.03 eV on average and 0.16 at most with the holes twice as far apart, at the same coverage (21 holes, in PBEsol); by 0.03 eV on average and 0.10 at most with a thicker slab (9 holes, in PBEsol); by 0.01 eV on average and 0.08 at most with a finer k-mesh (15 holes, in PBEsol); by 0.03 eV on average and 0.13 at most with a cutoff of 600 eV and exact projectors (9 holes, in r²SCAN). Between our thin slabs of one compound, the distance of the substrate's own lines from each other varies by up to about 0.4 eV (0.7 in SrTiO₃). No shift of a surface species from a free molecule was checked against measurements, and such a one also has the error of the face's vacuum level. The lines are for this coverage, and include the field of the species in the other cells. In three PBEsol tests outside metals, a quarter of the coverage moved a line by 0.14 to 0.37 eV, or 14 to 27% of the species' change to the vacuum level. A line also depends on its structure: bonds 0.02 Å shorter moved one molecule's Hf 4f by 0.22 eV.", "substrate": {"about": "Its own lines are of a hole on one atom near the clean slab's middle, which is only 5 Å under its outermost atoms, moved by their initial-state shifts to the mean of that element's atoms there.", "binding_energy_eV": {"Ti 2p3/2": {"r²SCAN": 463.5, "HSE06": 463.84, "PBEsol": 463.03}, "O 1s": {"r²SCAN": 535.65, "HSE06": 535.76, "PBEsol": 535.69}}, "standard_deviation_of_those_atoms'_levels_in_r²SCAN_eV": {"Ti": 0.06, "O": 0.12}, "electronic_permittivity_in_the_slab's_middle_in_r²SCAN": 5.7, "change_of_the_vacuum_level_from_the_clean_face's_in_r²SCAN_eV": 0.27}, "lines": [{"line": "Ti 2p3/2", "atom": "Ti1", "which_is": "Ti in ClHOTi, bonded to O and Cl, and to 2 O of the surface", "atoms_like_it_with_itself": 1, "bond_lengths_ang": {"O": [1.81], "Cl": [2.23], "surface O": [1.77, 1.78]}, "height_over_the_clean_face's_outermost_heavy_atom_ang": 1.1, "binding_energy_eV": {"r²SCAN": 463.04, "HSE06": 463.19, "PBEsol": 462.64}, "shifts": [{"from": "the substrate's own line", "eV": {"r²SCAN": -0.46, "HSE06": -0.65, "PBEsol": -0.39}, "initial-state_part_in_r²SCAN_eV": -1.05, "final-state_part_in_r²SCAN_eV": 0.59}, {"from": "free TiCl4's Ti bonded to 4 Cl", "eV": {"r²SCAN": -1.92, "HSE06": -1.77, "PBEsol": -1.91}, "initial-state_part_in_r²SCAN_eV": -0.99, "final-state_part_in_r²SCAN_eV": -0.93}], "in_r²SCAN": {"bader_charge_without_and_with_the_hole_e": [2.2, 2.0], "species'_gain_of_bader_electrons_with_the_hole": 0.69, "correction_for_the_hole's_images_already_included_eV": 2.66}}, {"line": "Cl 2p3/2", "atom": "Cl2", "which_is": "Cl in ClHOTi, bonded to Ti", "atoms_like_it_with_itself": 1, "bond_lengths_ang": {"Ti": [2.23]}, "height_over_the_clean_face's_outermost_heavy_atom_ang": 2.6, "binding_energy_eV": {"r²SCAN": 204.21, "HSE06": 204.29, "PBEsol": 204.2}, "shifts": [{"from": "free TiCl4's Cl bonded to Ti", "eV": {"r²SCAN": -1.82, "HSE06": -1.77, "PBEsol": -1.83}, "initial-state_part_in_r²SCAN_eV": -0.88, "final-state_part_in_r²SCAN_eV": -0.94}], "in_r²SCAN": {"bader_charge_without_and_with_the_hole_e": [-0.6, 0.1], "species'_gain_of_bader_electrons_with_the_hole": 0.27, "correction_for_the_hole's_images_already_included_eV": 2.92}}, {"line": "O 1s", "atom": "O3", "which_is": "O in ClHOTi, bonded to H and Ti", "atoms_like_it_with_itself": 1, "bond_lengths_ang": {"H": [0.97], "Ti": [1.81]}, "hydrogen_bonds": ["accepted from O, 2.01 Å from the H", "donated to O, 2.00 Å from the H"], "height_over_the_clean_face's_outermost_heavy_atom_ang": 1.6, "binding_energy_eV": {"r²SCAN": 536.85, "HSE06": 536.88, "PBEsol": 536.84}, "shifts": [{"from": "the substrate's own line", "eV": {"r²SCAN": 1.2, "HSE06": 1.13, "PBEsol": 1.16}, "initial-state_part_in_r²SCAN_eV": -0.11, "final-state_part_in_r²SCAN_eV": 1.31}, {"from": "free H2O's O bonded to 2 H", "eV": {"r²SCAN": -3.05, "HSE06": -3.02, "PBEsol": -3.06}, "initial-state_part_in_r²SCAN_eV": 0.58, "final-state_part_in_r²SCAN_eV": -3.63}], "in_r²SCAN": {"bader_charge_without_and_with_the_hole_e": [-1.21, -0.75], "species'_gain_of_bader_electrons_with_the_hole": 0.3, "correction_for_the_hole's_images_already_included_eV": 2.75}}, {"line": "O 1s", "atom": "O4", "which_is": "surface O bonded to Ti, and to Ti of the species", "atoms_like_it_with_itself": 2, "bond_lengths_ang": {"Ti": [1.8], "species Ti": [1.78]}, "height_over_the_clean_face's_outermost_heavy_atom_ang": 0.0, "binding_energy_eV": {"r²SCAN": 535.96, "HSE06": 536.0, "PBEsol": 536.01}, "shifts": [{"from": "the substrate's own line", "eV": {"r²SCAN": 0.31, "HSE06": 0.25, "PBEsol": 0.32}, "initial-state_part_in_r²SCAN_eV": -0.07, "final-state_part_in_r²SCAN_eV": 0.38}], "in_r²SCAN": {"bader_charge_without_and_with_the_hole_e": [-1.09, -0.69], "range_of_the_like_atoms'_initial-state_shifts_from_this_one_eV": [0.0, 0.05], "correction_for_the_hole's_images_already_included_eV": 2.56}}], "agreement_of_the_functionals": {"shifts_whose_sign_they_agree_on": 6, "shifts_whose_sign_they_disagree_on": 0, "their_mean_span": "0.11 eV, or 7% of the shifts' mean size"}, "clean_face's_top_atoms'_binding_energies_in_r²SCAN_eV": ["O bonded to H and Ti, 0.1 Å deep: 536.17", "O bonded to H and Ti, 0.1 Å deep: 536.97", "Ti bonded to 5 O, 1.7 Å deep: 463.21", "O bonded to 2 Ti, 0.9 Å deep: 535.73", "O bonded to 3 Ti, 1.9 Å deep: 535.79", "O bonded to 3 Ti, 3.5 Å deep: 535.63"], "structure": {"about": "In Å, with z along the outward normal. The atoms with lines are numbered, and the rest of the species and the slab's nearest atoms follow.", "cell_ang": [[11.325, 0.0, 0.0], [0.0, 11.325, 0.0], [0.0, 0.0, 24.0]], "atoms": ["Ti1 0.00 0.00 0.00", "Cl2 1.57 0.14 1.57", "O3 -1.71 -0.05 0.58", "O4 0.17 1.42 -1.07", "H -2.33 -0.75 0.29", "O 0.25 -1.37 -1.10", "Ti 0.18 2.36 -2.60", "O -3.62 -1.29 -1.15", "H -2.86 1.24 -0.45", "H -3.79 -0.30 -1.16", "O -3.58 1.28 -1.10", "O 0.18 4.04 -2.01", "O -1.71 2.10 -3.03", "O 2.07 2.10 -3.03", "H 3.35 1.54 -0.27", "Ti -3.58 -2.33 -2.59", "Ti 0.20 -2.34 -2.62", "O 0.18 1.93 -4.58"]}, "run_times": ["the ground state of a slab in VASP, in PBEsol and then r²SCAN, with its answer to a field (128 atoms): 1,785 s on 16 vCPUs (AMD EPYC).", "the ground state of a slab in VASP, in PBEsol and then r²SCAN and then HSE06 (128 atoms): 3,388 s on 16 vCPUs (AMD EPYC).", "a core hole of a slab in VASP, in PBEsol and then r²SCAN, 4 runs (128 atoms): 746 to 1,392 s each on 16 vCPUs (AMD EPYC).", "a core hole of a slab in VASP, in PBEsol and then r²SCAN and then HSE06, 4 runs (128 atoms): 2,009 to 3,136 s each on 16 vCPUs (AMD EPYC, Intel Xeon)."]}